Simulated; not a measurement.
{"material": "amorphous In₃₅Sn₂₇Ge₂₃Zn₁₅ oxide", "family": "amorphous oxide semiconductors", "design": {"base": "In", "second": "Zn", "second_percent": 15, "third": "Sn", "third_percent": 27, "fourth": "Ge", "fourth_percent": 23}, "nominal_atomic_percent": {"Ge": 8.6, "In": 13.08, "O": 62.62, "Sn": 10.09, "Zn": 5.61}, "method": "One cell of this glass, which learned potentials quenched from the melt and DFT then relaxed. One cell's values scatter about the glass's. Springs kept the hot anions from pairing. So fast a quench leaves more disorder than a real glass has, and the composition may really crystallise or unmix. VASP then calculated the cells in r²SCAN+rVV10 at one k-point, without spin. A cell counts as relaxed if no force is over 0.15 eV/Å. A learned potential proposes how the ions follow a strain or a field, and directions in which it slides are pinned. That can leave one cell's modulus a fifth too high. The moduli are Voigt's averages, an upper bound. Neighbours are counted within 1.32 times the cation's usual distance to its three nearest anions, and their means are over the cations. The mean bond length averages each kind of bond's median. The formation energy is from the elements' crystals and molecules, whose runs had their own cutoff and k-meshes, with no correction. The electrons' responses are plain r²SCAN's. ε∞ is from our DFT code, by perturbation theory on a 3×3×3 mesh, with the cells as VASP had relaxed them. The ions' part of κ is VASP's, with Born charges from a finite field at one k-point. The spectrum is VASP's, of independent electrons on a 3×3×3 mesh, with the empty bands raised by HSE06's shift. Tauc's line is fitted where α is 30,000 to 200,000 per cm, and no gap is given where it ends well below the cells' lowest transitions. The index is at 633 nm, from our DFT code's ε∞, with that spectrum's dispersion.", "check_against_measurements": {"summary": "Against measurements on dense films and bulk glasses of oxides and oxynitrides, this method's mean error, and its root-mean-square error in a change, were: density 1% low and 5% (45 cases); Young's modulus 18% low and 21% (29 cases); index 1% high and 3% (34 cases); dielectric constant κ 3% low and 37% (76 cases); Tauc gap 13% low and 23% (31 cases, and 1 with no value). Over amorphous materials of all sorts, they were 1% high and 2% for 50 bond lengths, and 1% high and 13% for 53 coordination numbers. No formation energy or thermal conductivity was compared. Those cases had ε∞ from VASP's finite field at one k-point, so the index and κ with our DFT code's ε∞ haven't been compared with measurements.", "properties": {"density": {"bar": "met", "least_change_taken_as_resolved": "12%"}, "Young's modulus": {"bar": "missed, with an error in a change of 21% (23% among films), against a bar of 11% and 64% for predicting no change", "least_change_taken_as_resolved": "26%"}, "refractive index": {"bar": "missed, with an error in a change of 4.1% among films, against a bar of 3.5% and 19% for predicting no change", "least_change_taken_as_resolved": "7%"}, "dielectric constant κ": {"bar": "missed, with an error in a change of 37% (45% among films), against a bar of 15% and 90% for predicting no change", "least_change_taken_as_resolved": "57%"}, "mean bond length": {"bar": "missed, with an error in a change of 2.7% among films, against a bar of 2% and 22% for predicting no change", "least_change_taken_as_resolved": "4%"}, "mean coordination number": {"bar": "missed, with an error in a change of 13% (15% among films), against a bar of 10% and 69% for predicting no change", "least_change_taken_as_resolved": "17%"}}}, "atoms_in_the_cell": {"Ge": 8, "In": 14, "O": 63, "Sn": 10, "Zn": 6}, "density_g_per_cm3": 5.914, "youngs_modulus_gpa": 98.091, "mean_coordination": 5.184, "mean_bond_length_angstrom": 2.047, "formation_energy_ev_per_atom": -1.734, "static_dielectric_constant": 12.675, "refractive_index": 2.035, "tauc_gap_ev": 2.411, "bulk_modulus_gpa": 92.766, "shear_modulus_gpa": 37.05, "electronic_dielectric_constant": 3.945, "hse06_gap_between_levels_at_gamma_ev": 2.244, "failures": [], "structure_from_the_learned_potential": {"cubic_cell_side_angstrom": 11.085, "positions_angstrom": {"Ge": [[6.717, 8.353, 5.003], [8.591, 0.763, 3.538], [5.542, 1.74, 3.875], [3.986, 9.832, 0.607], [3.282, 10.799, 4.982], [9.157, 8.675, 6.85], [7.482, 7.758, 10.819], [4.327, 3.597, 1.222]], "In": [[7.916, 10.547, 9.523], [9.851, 7.623, 3.793], [3.499, 9.787, 8.474], [0.815, 3.653, 9.223], [6.897, 9.498, 2.092], [1.946, 1.189, 7.192], [0.777, 5.198, 5.532], [1.415, 4.676, 2.57], [4.28, 6.863, 0.081], [6.298, 5.414, 3.311], [1.979, 6.497, 8.277], [7.273, 3.743, 6.635], [3.924, 4.192, 5.36], [1.981, 8.144, 2.978]], "O": [[3.545, 8.523, 1.641], [1.706, 6.475, 1.645], [4.113, 0.727, 3.814], [6.075, 2.867, 8.416], [0.247, 5.355, 7.568], [2.069, 4.003, 4.388], [8.422, 2.044, 7.413], [5.129, 3.457, 3.782], [3.662, 2.56, 7.11], [9.041, 2.175, 2.61], [1.63, 10.649, 8.472], [8.36, 7.211, 7.489], [5.618, 7.808, 6.283], [0.409, 2.379, 7.692], [0.691, 2.316, 10.753], [2.649, 4.564, 9.064], [2.64, 3.27, 1.566], [4.609, 6.12, 4.299], [3.218, 9.121, 4.496], [5.304, 2.181, 1.652], [8.049, 4.929, 2.193], [3.304, 0.349, 0.504], [3.02, 8.096, 7.386], [1.824, 6.939, 4.619], [1.749, 0.427, 5.3], [10.032, 6.885, 1.213], [11.011, 7.561, 9.057], [9.583, 0.234, 10.9], [10.38, 8.105, 5.779], [0.227, 0.695, 1.796], [5.182, 6.062, 9.333], [5.423, 4.789, 6.807], [6.239, 7.576, 0.962], [8.394, 9.094, 0.49], [10.587, 5.71, 3.825], [10.443, 3.546, 5.156], [6.153, 1.757, 5.641], [8.28, 6.275, 10.298], [8.48, 4.51, 8.209], [4.542, 3.197, 10.544], [5.637, 10.49, 0.793], [2.856, 5.615, 6.544], [7.715, 7.259, 3.987], [9.496, 9.87, 8.121], [6.848, 0.724, 3.273], [0.512, 9.176, 11.066], [5.865, 9.248, 3.814], [0.05, 8.922, 2.78], [4.175, 8.919, 10.209], [4.07, 10.83, 6.604], [8.837, 10.302, 2.707], [10.628, 3.93, 1.822], [2.363, 6.992, 10.244], [6.944, 8.578, 9.377], [4.833, 5.248, 1.483], [6.689, 10.936, 7.795], [8.895, 3.304, 10.888], [9.215, 0.82, 5.127], [7.137, 1.212, 10.334], [10.818, 5.245, 10.235], [7.913, 9.41, 5.796], [7.652, 4.342, 4.69], [4.382, 0.582, 9.161]], "Sn": [[10.112, 2.016, 0.748], [4.558, 4.231, 8.611], [3.6, 7.331, 5.591], [5.266, 1.234, 7.45], [9.655, 6.045, 8.558], [9.291, 5.111, 0.621], [0.578, 7.126, 0.026], [9.332, 4.072, 3.607], [10.333, 10.043, 1.26], [5.248, 1.247, 10.892]], "Zn": [[7.971, 2.743, 9.247], [1.874, 1.491, 1.003], [6.27, 7.163, 8.067], [7.842, 0.4, 6.403], [0.16, 9.615, 9.09], [10.052, 2.258, 6.449]]}}, "structure_relaxed_by_dft": {"cubic_cell_side_angstrom": 11.028, "positions_angstrom": {"Ge": [[6.646, 8.309, 4.985], [8.583, 0.718, 3.539], [5.507, 1.734, 3.753], [3.976, 9.777, 0.595], [3.232, 10.761, 4.916], [9.123, 8.641, 6.8], [7.443, 7.722, 10.764], [4.348, 3.568, 1.304]], "In": [[7.866, 10.487, 9.473], [9.794, 7.609, 3.761], [3.499, 9.743, 8.415], [0.805, 3.628, 9.193], [6.855, 9.451, 2.104], [1.955, 1.192, 7.147], [0.747, 5.155, 5.512], [1.411, 4.639, 2.579], [4.255, 6.826, 0.097], [6.267, 5.448, 3.275], [1.967, 6.465, 8.242], [7.242, 3.727, 6.584], [3.915, 4.162, 5.342], [1.985, 8.081, 2.957]], "O": [[3.552, 8.462, 1.632], [1.706, 6.42, 1.626], [4.069, 0.715, 3.725], [6.039, 2.848, 8.384], [0.237, 5.334, 7.539], [2.051, 3.952, 4.394], [8.363, 2.019, 7.36], [5.074, 3.47, 3.706], [3.649, 2.581, 7.043], [8.966, 2.149, 2.603], [1.627, 10.606, 8.423], [8.312, 7.17, 7.416], [5.556, 7.787, 6.277], [0.418, 2.382, 7.642], [0.711, 2.308, 10.732], [2.64, 4.532, 9.055], [2.657, 3.232, 1.622], [4.577, 6.107, 4.281], [3.164, 9.07, 4.473], [5.335, 2.127, 1.693], [7.986, 4.898, 2.16], [3.298, 0.357, 0.507], [2.957, 8.078, 7.336], [1.793, 6.866, 4.59], [1.7, 0.459, 5.244], [9.968, 6.874, 1.22], [10.906, 7.552, 9.029], [9.559, 0.24, 10.823], [10.36, 8.077, 5.741], [0.215, 0.694, 1.832], [5.16, 6.026, 9.316], [5.417, 4.806, 6.79], [6.223, 7.533, 0.988], [8.367, 9.067, 0.455], [10.5, 5.686, 3.809], [10.363, 3.509, 5.124], [6.101, 1.781, 5.56], [8.231, 6.233, 10.238], [8.431, 4.486, 8.163], [4.552, 3.186, 10.554], [5.633, 10.431, 0.766], [2.85, 5.577, 6.536], [7.652, 7.228, 3.952], [9.437, 9.855, 8.06], [6.834, 0.647, 3.285], [0.56, 9.149, 11.015], [5.774, 9.192, 3.798], [0.078, 8.873, 2.755], [4.179, 8.866, 10.14], [4.025, 10.798, 6.539], [8.818, 10.192, 2.713], [10.571, 3.904, 1.821], [2.356, 6.973, 10.19], [6.905, 8.525, 9.311], [4.839, 5.236, 1.494], [6.619, 10.855, 7.747], [8.862, 3.29, 10.819], [9.232, 0.743, 5.122], [7.118, 1.206, 10.295], [10.774, 5.232, 10.2], [7.875, 9.366, 5.734], [7.586, 4.34, 4.652], [4.334, 0.614, 9.093]], "Sn": [[10.061, 2.003, 0.751], [4.54, 4.213, 8.581], [3.556, 7.293, 5.569], [5.243, 1.24, 7.375], [9.592, 6.023, 8.514], [9.243, 5.091, 0.622], [0.575, 7.102, 0.03], [9.262, 4.048, 3.582], [10.293, 9.987, 1.243], [5.227, 1.243, 10.824]], "Zn": [[7.936, 2.726, 9.194], [1.877, 1.479, 1.061], [6.234, 7.092, 8.018], [7.808, 0.371, 6.371], [0.156, 9.6, 9.044], [10.017, 2.184, 6.404]]}}, "run_times": ["r²SCAN response to a field in our DFT code, 4 runs (97 to 104 atoms): 29 to 35 s each on one H100."]}